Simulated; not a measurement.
{"material": "amorphous Si₅₃Al₄₇ oxynitride with 41% N", "family": "silicate glasses and oxynitrides", "design": {"base": "Si", "second": "Al", "second_percent": 47, "third": null, "third_percent": 0, "fourth": null, "fourth_percent": 0, "nitrogen": 41}, "nominal_atomic_percent": {"Al": 19.07, "N": 24.37, "O": 35.06, "Si": 21.5}, "method": "One cell of this glass, which learned potentials quenched from the melt and DFT then relaxed. One cell's values scatter about the glass's. Springs kept the hot anions from pairing. So fast a quench leaves more disorder than a real glass has, and the composition may really crystallise or unmix. VASP then calculated the cells in r²SCAN+rVV10 at one k-point, without spin. A cell counts as relaxed if no force is over 0.15 eV/Å. A learned potential proposes how the ions follow a strain or a field, and directions in which it slides are pinned. That can leave one cell's modulus a fifth too high. The moduli are Voigt's averages, an upper bound. Neighbours are counted within 1.32 times the cation's usual distance to its three nearest anions, and their means are over the cations. The mean bond length averages each kind of bond's median. The formation energy is from the elements' crystals and molecules, whose runs had their own cutoff and k-meshes, with no correction. The electrons' responses are plain r²SCAN's. The spectrum is of independent electrons on a finer mesh, with the empty bands raised by HSE06's shift. Tauc's line is fitted where α is 30,000 to 200,000 per cm, and no gap is given where it ends well below the cells' lowest transitions. The index is at 633 nm, from ε∞ in a finite field, with that spectrum's dispersion.", "check_against_measurements": {"summary": "Against measurements on dense films and bulk glasses of oxides and oxynitrides, this method's mean error, and its root-mean-square error in a change, were: density 1% low and 5% (45 cases); Young's modulus 18% low and 21% (29 cases); index 1% high and 3% (34 cases); dielectric constant κ 3% low and 37% (76 cases); Tauc gap 13% low and 23% (31 cases, and 1 with no value). Over amorphous materials of all sorts, they were 1% high and 2% for 50 bond lengths, and 1% high and 13% for 53 coordination numbers. No formation energy or thermal conductivity was compared.", "properties": {"density": {"bar": "met", "least_change_taken_as_resolved": "12%"}, "Young's modulus": {"bar": "missed, with an error in a change of 21% (23% among films), against a bar of 11% and 64% for predicting no change", "least_change_taken_as_resolved": "26%"}, "refractive index": {"bar": "missed, with an error in a change of 4.1% among films, against a bar of 3.5% and 19% for predicting no change", "least_change_taken_as_resolved": "7%"}, "dielectric constant κ": {"bar": "missed, with an error in a change of 37% (45% among films), against a bar of 15% and 90% for predicting no change", "least_change_taken_as_resolved": "57%"}, "Tauc gap": {"bar": "missed, with an error in a change of 23%, against a bar of 9% and 39% for predicting no change", "least_change_taken_as_resolved": "26%"}, "mean bond length": {"bar": "missed, with an error in a change of 2.7% among films, against a bar of 2% and 22% for predicting no change", "least_change_taken_as_resolved": "4%"}, "mean coordination number": {"bar": "missed, with an error in a change of 13% (15% among films), against a bar of 10% and 69% for predicting no change", "least_change_taken_as_resolved": "17%"}}}, "atoms_in_the_cell": {"Al": 18, "N": 24, "O": 35, "Si": 22}, "density_g_per_cm3": 2.99, "youngs_modulus_gpa": 190.184, "mean_coordination": 4.2, "mean_bond_length_angstrom": 1.772, "formation_energy_ev_per_atom": -2.242, "bulk_modulus_gpa": 128.387, "shear_modulus_gpa": 75.885, "failures": [], "structure_from_the_learned_potential": {"cubic_cell_side_angstrom": 10.363, "positions_angstrom": {"Al": [[0.878, 9.532, 2.489], [0.94, 3.788, 5.223], [7.542, 5.181, 2.747], [8.895, 5.496, 6.471], [2.253, 6.655, 1.636], [6.952, 0.721, 5.991], [5.658, 5.364, 6.026], [2.616, 0.764, 0.479], [5.838, 0.074, 3.524], [4.808, 8.402, 6.792], [8.583, 8.38, 9.482], [4.971, 7.147, 3.824], [4.409, 1.604, 8.631], [2.315, 3.991, 9.935], [5.128, 5.514, 1.652], [0.095, 7.977, 5.795], [1.721, 1.766, 7.763], [7.181, 8.089, 1.907]], "N": [[6.336, 1.694, 7.599], [7.347, 9.711, 4.638], [4.863, 5.853, 10.099], [7.316, 4.291, 6.497], [9.987, 9.755, 5.441], [2.135, 3.708, 3.818], [7.324, 3.65, 3.791], [10.023, 5.271, 7.879], [8.524, 1.724, 5.667], [0.682, 7.753, 1.829], [6.365, 6.615, 2.674], [8.211, 10.18, 8.952], [5.886, 7.27, 5.636], [6.442, 9.45, 7.044], [2.525, 7.642, 0.088], [2.356, 5.506, 8.813], [4.452, 7.684, 8.38], [5.434, 0.319, 9.579], [1.563, 4.865, 1.245], [9.258, 5.65, 2.342], [8.804, 2.666, 8.45], [9.771, 0.271, 2.788], [0.023, 3.007, 2.165], [9.605, 4.379, 5.19]], "O": [[1.969, 9.139, 3.734], [1.075, 3.124, 8.888], [3.073, 0.897, 4.512], [6.561, 4.204, 1.514], [8.39, 8.041, 0.755], [4.832, 4.99, 7.48], [0.116, 0.741, 7.841], [1.344, 9.946, 0.818], [1.157, 7.244, 6.932], [5.42, 0.902, 5.176], [3.406, 9.114, 6.056], [7.236, 7.316, 8.818], [4.445, 3.233, 5.055], [10.347, 8.37, 9.369], [0.904, 2.058, 6.051], [9.927, 1.274, 0.148], [4.247, 4.18, 2.431], [8.716, 8.221, 3.255], [4.407, 5.571, 4.679], [3.483, 1.765, 7.006], [3.908, 10.304, 1.291], [5.653, 8.239, 0.386], [9.52, 4.399, 10.328], [2.713, 1.031, 9.117], [0.28, 7.03, 4.341], [1.871, 4.687, 6.355], [8.597, 7.397, 6.163], [4.613, 9.06, 3.807], [3.784, 6.706, 2.455], [6.548, 3.921, 9.118], [7.939, 1.985, 1.646], [2.419, 2.435, 1.061], [6.414, 9.746, 1.956], [5.664, 1.676, 2.758], [4.016, 3.298, 9.38]], "Si": [[5.747, 7.293, 9.409], [1.303, 5.711, 7.471], [7.202, 8.349, 5.877], [1.029, 8.376, 0.196], [6.655, 0.153, 8.427], [9.292, 1.094, 9.038], [9.912, 3.918, 8.842], [9.997, 0.965, 6.139], [8.956, 9.755, 4.011], [3.748, 4.223, 3.953], [5.062, 4.527, 8.979], [7.251, 3.138, 7.875], [8.257, 3.396, 5.167], [1.713, 3.373, 2.229], [9.905, 7.08, 2.916], [5.302, 9.839, 0.676], [3.222, 9.621, 4.547], [6.748, 2.795, 2.431], [10.147, 4.567, 1.426], [3.325, 6.779, 9.286], [4.064, 1.746, 5.465], [9.496, 1.606, 1.722]]}}, "structure_relaxed_by_dft": {"cubic_cell_side_angstrom": 10.356, "positions_angstrom": {"Al": [[0.877, 9.523, 2.475], [0.94, 3.779, 5.224], [7.537, 5.172, 2.751], [8.886, 5.485, 6.466], [2.257, 6.658, 1.639], [6.942, 0.713, 5.993], [5.651, 5.361, 6.026], [2.616, 0.758, 0.477], [5.83, 0.082, 3.525], [4.8, 8.399, 6.789], [8.583, 8.378, 9.467], [4.965, 7.149, 3.822], [4.411, 1.601, 8.622], [2.314, 3.973, 9.931], [5.128, 5.516, 1.656], [0.104, 7.967, 5.794], [1.721, 1.761, 7.762], [7.193, 8.088, 1.91]], "N": [[6.321, 1.694, 7.601], [7.338, 9.706, 4.634], [4.858, 5.854, 10.096], [7.306, 4.282, 6.489], [9.982, 9.745, 5.444], [2.136, 3.704, 3.821], [7.306, 3.638, 3.786], [10.017, 5.271, 7.874], [8.514, 1.712, 5.661], [0.68, 7.745, 1.822], [6.371, 6.614, 2.678], [8.209, 10.175, 8.94], [5.883, 7.264, 5.632], [6.44, 9.446, 7.038], [2.527, 7.644, 0.084], [2.36, 5.492, 8.812], [4.451, 7.679, 8.376], [5.431, 0.32, 9.585], [1.565, 4.865, 1.247], [9.246, 5.646, 2.337], [8.795, 2.662, 8.438], [9.763, 0.268, 2.781], [0.025, 3.005, 2.161], [9.597, 4.369, 5.182]], "O": [[1.957, 9.137, 3.73], [1.073, 3.121, 8.877], [3.072, 0.904, 4.495], [6.549, 4.21, 1.513], [8.402, 8.068, 0.756], [4.829, 4.978, 7.476], [0.119, 0.742, 7.837], [1.335, 9.94, 0.802], [1.175, 7.239, 6.929], [5.415, 0.904, 5.172], [3.397, 9.118, 6.053], [7.237, 7.313, 8.819], [4.452, 3.239, 5.056], [10.343, 8.355, 9.344], [0.905, 2.058, 6.047], [9.922, 1.278, 0.149], [4.242, 4.184, 2.43], [8.714, 8.213, 3.262], [4.4, 5.576, 4.678], [3.478, 1.765, 6.998], [3.896, 10.284, 1.304], [5.661, 8.235, 0.391], [9.505, 4.389, 10.321], [2.714, 1.022, 9.108], [0.293, 7.021, 4.34], [1.874, 4.677, 6.356], [8.596, 7.388, 6.154], [4.608, 9.057, 3.801], [3.788, 6.709, 2.45], [6.549, 3.931, 9.116], [7.923, 1.982, 1.64], [2.417, 2.428, 1.059], [6.415, 9.74, 1.967], [5.638, 1.674, 2.744], [4.017, 3.29, 9.384]], "Si": [[5.743, 7.29, 9.404], [1.308, 5.704, 7.471], [7.199, 8.343, 5.869], [1.028, 8.365, 0.185], [6.649, 0.152, 8.43], [9.285, 1.096, 9.032], [9.9, 3.914, 8.832], [9.99, 0.961, 6.137], [8.948, 9.752, 4.013], [3.743, 4.225, 3.956], [5.058, 4.526, 8.981], [7.241, 3.137, 7.871], [8.249, 3.39, 5.158], [1.718, 3.374, 2.23], [9.904, 7.069, 2.916], [5.297, 9.833, 0.69], [3.214, 9.619, 4.539], [6.729, 2.795, 2.42], [10.142, 4.567, 1.421], [3.319, 6.776, 9.274], [4.06, 1.751, 5.458], [9.485, 1.607, 1.72]]}}, "run_times": ["melt and quench on the learned potential PET-MAD-S 1.6 (with VASP's single points, to correct its pressure), 6 runs (99 to 101 atoms): 5,156 to 7,189 s each on 4 vCPUs (AMD EPYC).", "r²SCAN+rVV10 relaxation in VASP, 6 runs (99 to 101 atoms): 212 to 396 s each on 16 vCPUs (AMD EPYC, Intel Xeon).", "r²SCAN response to a field in VASP, 4 runs (101 atoms): 569 to 1,270 s each on 16 vCPUs (AMD EPYC, Intel Xeon).", "r²SCAN+rVV10 force constants in VASP, 4 runs (101 atoms): 338 to 622 s each on 16 vCPUs (AMD EPYC).", "r²SCAN+rVV10 elastic constants in VASP, 6 runs (99 to 101 atoms): 582 to 761 s each on 16 vCPUs (AMD EPYC, Intel Xeon).", "HSE06 levels in VASP, 4 runs (101 atoms): 85 to 147 s each on 16 vCPUs (AMD EPYC, Intel Xeon).", "r²SCAN optical spectrum in VASP, 4 runs (101 atoms): 279 to 694 s each on 16 vCPUs (AMD EPYC, Intel Xeon)."]}